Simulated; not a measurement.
{"subject": "Segregation of S to the coincidence interface of Ir(111) with Al-terminated α-Al2O3(0001)", "series": ["Guests at the coincidence interface of Ir(111) with Al-terminated α-Al2O3(0001), in which the guest changes", "S at the interfaces of Ir (fcc), in which the other material or the faces that meet changes"], "method": "Plane-wave PAW r²SCAN, at a cutoff of 570 eV, with no spin–orbit coupling, zero-point energy or entropy. The periodic cell has 152 sites and one guest for every 0.77 nm² of the interface, 9.4 Å from its images. Its size is fixed, and its second interface, whose atoms are held, is 13.1 Å away across the Ir. The learned potential PET-MAD proposed forms at the interface from 47 starts. r²SCAN relaxed 6 of those forms, mostly the likeliest to be lowest. The perfect crystal, in a cell of 108 sites, was searched likewise. The starts had the guest both on sites and in holes, and an atom that it replaces goes to the perfect crystal. A guest beside a vacancy wasn't tried, and a large one may lie lower there. Nor was it tried on the sites of the Al2O3 or inside that, where it may lie lower. Relaxations ran to 0.015 eV/Å, looser than the program's default, on 6 k-points with a Gaussian smearing of 0.25 eV. Each energy is a single point on 36 k-points, at a smearing of 0.15 eV, with a search for lower electronic states, extrapolated to no smearing. In those the program solves a few k-points and interpolates to the rest, which isn't its default, and the search's trials take a coarser mesh. The other cells' meshes are about as dense. The other methods are such single points on r²SCAN's lowest structures, scaled to their own volume of Ir: PBEsol (510 eV, lengths × 0.9959) and RPBE (510 eV, lengths × 1.011). Neighbours are an element's atoms up to 1.25 times as far as its nearest. A Bader charge is left out where the program warned that the basins are ill-defined. A segregation energy is a form's energy less that of the guest's lowest form in the perfect crystal, so a negative one means that the interface binds it. Whether the guest would dissolve or precipitate isn't tested.", "known_errors": "In our tests on 6 cases at interfaces, twice the area moved the lowest segregation energy by 0.04 eV on average (8% of the mean size, and at most 0.11 eV), and the change in the work of separation by 0.07 eV on average (8% of the mean size, and at most 0.18 eV). Harder searches on other potentials found a form over 0.05 eV lower, in the bulk or at the interface, in none of 20 random cases, and on the faces in 4 of 20. None of those tests had a compound wire or SiO2. ", "lab_check": "Too few measurements could be compared to pass or fail our segregation energies at interfaces. Against the only one, a loosely measured enthalpy at Al's interface with Al₂O₃, r²SCAN bound the guest too weakly, by 57% of the measured size.", "clean_interface": {"method": "r²SCAN", "surface_cells_of_wire_and_partner": [3, 1], "angle_between_their_shortest_lattice_vectors_deg": 30.0, "wire_strain_percent": 0, "partner_principal_strains_percent": [-1.1, -1.1], "wire_thickness_A": 13.1, "partner_thickness_A": 9.6, "wire_atoms_in_a_full_layer": 12, "wire_atoms_added_at_the_interface": 0, "wires_outer_layers": [{"atoms": 12, "spacing_from_the_partners_first_layer_A": 2.04}], "pairs_across_the_interface": {"Ir-Al": {"shortest_A": 2.61, "within_3.14_A": {"pairs_per_nm2": 15.6, "mean_A": 2.61}}, "Ir-O": {"shortest_A": 2.55}}, "work_of_separation_J_m2": 1.23, "work_of_parting_one_layer_within_the_wire_J_m2": 4.98, "found_by": "learned potentials' searches over translations and the number of the wire's atoms, with the lowest forms relaxed in r²SCAN. The orientation and termination were chosen, and the interface was kept sharp.", "works_between_the_materials": "They're of this form in a slab with the oxide's far face bare, since a second interface raises them."}, "in_the_perfect_crystal": [{"form": "in place of Ir", "r²SCAN": {"site_without_the_guest": {"neighbours": "12 Ir at a mean 2.72 Å", "Voronoi_volume_A3": 14.2}, "guest_off_that_site_A": 0.62, "guest_to_neighbours_A": {"Ir": [2.34, 2.34, 2.34, 2.35, 2.83, 2.83, 2.83, 2.83]}, "guest_Voronoi_volume_A3": 14.2, "largest_move_of_the_host_A": 0.05, "guest_Bader_charge_e": -0.19}}], "at_the_interface": [{"form": "in place of Ir, 1.0 Å from the plane (the roomiest site)", "such_places_per_nm2": 15.62, "r²SCAN": {"site_without_the_guest": {"neighbours": "1 O at a mean 2.55 Å, 1 Al at a mean 2.61 Å and 9 Ir at a mean 2.72 Å", "Voronoi_volume_A3": 14.5}, "guest_off_that_site_A": 0.53, "guest_to_neighbours_A": {"Ir": [2.3, 2.3, 2.44, 2.45, 2.8, 2.81], "O": [2.8, 3.49], "Al": [2.97, 3.4]}, "guest_Voronoi_volume_A3": 14.7, "largest_move_of_the_host_A": 0.1, "guest_Bader_charge_e": -0.27, "segregation_energy_eV": -1.48}}, {"form": "in place of Ir, 2.7 Å from the plane", "such_places_per_nm2": 5.21, "r²SCAN": {"site_without_the_guest": {"neighbours": "12 Ir at a mean 2.71 Å", "Voronoi_volume_A3": 14.0}, "guest_off_that_site_A": 0.69, "guest_to_neighbours_A": {"Ir": [2.2, 2.34, 2.37, 2.43, 2.52]}, "guest_Voronoi_volume_A3": 13.9, "largest_move_of_the_host_A": 0.21, "guest_Bader_charge_e": -0.14, "segregation_energy_eV": -0.41}}, {"form": "in place of Ir, 3.2 Å from the plane (the tightest site)", "such_places_per_nm2": 5.21, "r²SCAN": {"site_without_the_guest": {"neighbours": "12 Ir at a mean 2.71 Å", "Voronoi_volume_A3": 14.0}, "guest_off_that_site_A": 0.59, "guest_to_neighbours_A": {"Ir": [2.28, 2.28, 2.28, 2.82, 2.82, 2.82, 2.82, 2.82, 2.83]}, "guest_Voronoi_volume_A3": 14.0, "largest_move_of_the_host_A": 0.09, "guest_Bader_charge_e": -0.15, "segregation_energy_eV": -0.34}}, {"form": "in place of Ir, 3.2 Å from the plane", "such_places_per_nm2": 5.21, "r²SCAN": {"site_without_the_guest": {"neighbours": "12 Ir at a mean 2.72 Å", "Voronoi_volume_A3": 14.2}, "guest_off_that_site_A": 0.59, "guest_to_neighbours_A": {"Ir": [2.3, 2.3, 2.3, 2.8, 2.8, 2.8, 2.8, 2.8, 2.81]}, "guest_Voronoi_volume_A3": 14.3, "largest_move_of_the_host_A": 0.07, "segregation_energy_eV": -0.18}}, {"form": "interstitial, on the plane", "such_places_per_nm2": 5.21, "r²SCAN": {"nearest_site_of_the_clean_cell_A": 1.88, "guest_to_neighbours_A": {"Ir": [2.16, 2.16, 2.16], "O": [2.35, 2.36, 2.36], "Al": [2.88, 2.88, 2.88, 2.9]}, "guest_Voronoi_volume_A3": 11.7, "largest_move_of_the_host_A": 0.36, "guest_Bader_charge_e": 0.04, "segregation_energy_eV": -0.12}}, {"form": "interstitial, on the plane", "such_places_per_nm2": 5.21, "r²SCAN": {"nearest_site_of_the_clean_cell_A": 1.86, "guest_to_neighbours_A": {"Ir": [2.15, 2.15, 2.15], "O": [2.44, 2.44, 2.44], "Al": [2.65, 2.89, 2.89, 2.89]}, "guest_Voronoi_volume_A3": 11.9, "largest_move_of_the_host_A": 0.34, "guest_Bader_charge_e": -0.06, "segregation_energy_eV": -0.02}}], "lowest_form": {"segregation_energy_eV": {"r²SCAN": -1.48, "PBEsol": -1.53, "RPBE": -1.42}, "agreement": "The methods agree on the sign. In r²SCAN, PBEsol and RPBE the interface binds the guest. They span 0.11 eV, or 7% of the largest."}, "cohesion": {"method": "The cell is parted between its two materials by 13 Å of vacuum, with a dipole correction, and relaxed. The change in the work of separation is the guest's energy on the faces less that in its lowest form at the interface (Rice and Wang's measure), so a positive one strengthens it and a negative one embrittles it. This is ideal brittle parting, with no plasticity, and it matters only as far as the guest gathers there. r²SCAN relaxed 3 of the potential's forms on the faces. The two materials stay joined at the cell's second interface.", "lab_check": "This sort missed its lab check, of the sign of a guest's effect on adhesion. With the guest in the lowest form that counted on either face, r²SCAN (in some cases r²SCAN+rVV10) had the right sign in 12 of 13 cases where it lowers a measured adhesion, and in 6 of 11 where it raises one (3 of 11 before we found values on oxides' faces unsound, and stopped counting them). With the guest kept on the wire's face those were 9 of 13 and 9 of 11. Most of the measurements are loose, and a bare face can be far more reactive than a real one.", "with_the_guest_on_the_face_of_the_wire": {"form": "added, 1.7 Å beyond the outermost plane of the face of Ir", "r²SCAN": {"guest_to_neighbours_A": {"Ir": [2.29, 2.29, 2.29]}, "largest_move_of_the_host_A": 0.09, "guest_Bader_charge_e": -0.25, "change_in_work_function_eV": -0.15, "segregation_energy_eV": -5.02}, "change_in_work_of_separation_eV_per_guest": {"r²SCAN": -3.54, "PBEsol": -3.28, "RPBE": -3.25}, "at_this_coverage": {"r²SCAN": {"J_m2": -0.74, "percent_of_the_clean_work": -60.0}}, "agreement": "The methods agree on the sign. In r²SCAN, PBEsol and RPBE it lowers the work of this parting, which may not be the easiest. They span 0.29 eV, or 8% of the largest."}, "with_the_guest_on_the_face_of_the_other_material": "No value is given. In this cell a guest there can trade electrons with the wire, through the second interface, which it couldn't once they were parted. "}, "structure": {"about": "The lowest form at the interface, relaxed in r²SCAN, in Å, from the guest outwards. The interface is normal to z.", "cell": [[8.156, 4.709, 0.0], [-8.156, 4.709, 0.0], [0.0, 0.0, 22.631]], "atoms": "S 0.00 0.00 0.00; Ir -2.27 0.35 0.17; Ir -0.83 -2.14 0.17; Ir -0.82 1.07 -2.03; Ir 0.52 -1.25 -2.03; O 0.41 0.29 2.76; Ir -0.81 2.68 0.17; Ir 1.92 -2.05 0.16; Al 1.80 1.05 2.11; Ir 1.91 1.10 -2.05; Ir -2.22 -1.28 -2.05; Ir 3.30 0.25 0.15; Ir 1.87 2.74 0.15; Al -2.24 -1.29 2.20; O -2.19 0.37 2.69; O -0.81 -2.14 2.69; O -0.81 2.56 2.67; O 1.88 -1.97 2.67; Al 0.49 -1.27 3.61; Ir 0.53 3.42 -2.04; Ir 3.23 -1.26 -2.04; Al -0.85 1.06 3.87; O 3.25 0.21 2.66; Ir -3.65 -2.11 0.15; O 1.88 2.71 2.65; Ir -3.57 1.08 -2.07; Ir -0.84 -3.64 -2.07; Ir -0.85 -0.49 -4.25; Ir -3.62 2.60 0.14; Ir 0.44 -4.44 0.14; Ir -2.20 3.43 -2.02; Ir 1.87 -3.62 -2.02; Al 1.84 -3.64 2.20; Ir 0.51 1.86 -4.24; Ir 1.87 -0.49 -4.24; Ir -4.90 0.28 0.17; O -0.77 -0.56 4.86; Al 0.49 3.41 3.59; O -3.69 -2.08 2.69; Ir -2.21 1.87 -4.25; Ir 0.51 -2.85 -4.25; Ir 4.59 1.09 -2.06; Al 3.20 -1.28 3.86; Al -3.59 1.07 3.61; O 1.77 -0.57 4.86; O 0.39 -4.44 2.71; O 0.48 1.97 4.85; Al -0.87 -3.64 3.87; Ir -4.92 -1.28 -2.06; Ir -3.56 -0.48 -4.24; Ir -2.20 -2.85 -4.24; O 0.49 -2.75 4.84; O -4.89 0.21 2.70; O 4.47 -2.08 2.71; O -2.31 1.79 4.84; Ir 3.24 1.87 -4.27; Al 4.55 1.06 3.59; Ir 5.95 0.32 0.17; Ir -0.85 4.21 -4.24; Ir 3.23 -2.84 -4.24; O -3.59 -0.40 4.84; Al 1.85 1.06 5.70; O -2.32 -2.92 4.84; O 3.30 1.80 4.84; Al -2.23 -1.29 5.70; Ir 4.59 -0.49 -4.25; Al 0.49 -1.29 6.19; Al -4.95 -1.29 3.85; O -0.78 4.15 4.84; Al 5.92 -1.29 2.20; Ir 0.51 0.29 -6.48; O 5.96 0.37 2.69; O 4.56 -0.39 4.84; Ir -2.21 0.29 -6.49; Ir -0.85 -2.06 -6.49; Ir -0.85 2.64 -6.49; Ir 1.86 -2.06 -6.49; O 0.59 0.34 7.04; Al 0.49 3.42 6.18; O -4.85 1.80 4.84; Al -3.58 1.07 6.19; Ir 1.86 2.64 -6.49; Ir 3.22 0.29 -6.49; O -2.22 0.18 7.04; O -0.96 -2.03 7.04; O -0.96 2.69 7.04; Ir -6.28 -0.49 -4.24; O 1.86 -2.18 7.04; Ir -3.58 -2.07 -6.48; O 3.12 0.33 7.04; O 1.86 2.53 7.04; Al 4.57 1.07 6.18; Ir -3.57 2.64 -6.49; O -6.40 -0.57 4.84; O -3.49 -2.01 7.04; Al -0.86 1.07 8.02; Ir -4.93 0.29 -6.49; O 0.59 -4.37 7.04; Al 5.93 -1.29 5.70; Al 1.86 1.07 8.28; Al -6.30 1.06 5.70; O -5.04 0.33 7.04; Al -2.22 -1.28 8.29; O 4.66 -2.01 7.04; Al 3.22 -1.28 8.02; Ir -0.86 1.07 -8.67; Ir 5.94 0.29 -6.49; Ir 0.50 -1.28 -8.71; Al -0.86 -3.64 8.02; Ir 1.86 1.07 -8.68; Ir -2.22 -1.28 -8.67; O 5.94 0.17 7.04; Al -2.22 3.42 8.29; O -0.91 -0.43 9.19; Ir 3.22 -1.28 -8.67; Ir 0.50 3.43 -8.70; O 0.46 1.77 9.19; O 1.95 -0.49 9.19; Ir -0.86 -3.63 -8.67; Ir -3.57 1.07 -8.71; Al -4.94 -1.29 8.02; Ir -2.22 3.43 -8.68; O -2.13 1.87 9.19; O 0.46 -2.94 9.19; Al 0.50 -1.28 9.71; O -2.13 -2.84 9.19; O -3.62 -0.58 9.19; Ir 4.58 1.07 -8.71; O 3.16 1.93 9.19; Ir -7.65 0.29 -6.49; Ir -4.93 -1.28 -8.67; O 3.17 -2.78 9.19; O 4.54 -0.58 9.19; Al 0.50 3.43 9.71; Al -3.58 1.07 9.71; Al -6.30 1.07 8.29; Ir -6.30 1.07 -8.68; Al 4.58 1.07 9.71; Ir -0.91 -0.47 -10.89; Ir 0.50 1.79 -10.89; Ir 1.92 -0.47 -10.89; O -6.21 -0.49 9.19; Ir -2.16 1.89 -10.89; Ir 0.50 -2.92 -10.89; Ir -2.16 -2.82 -10.89; Ir -3.58 -0.56 -10.89; Ir 3.16 1.89 -10.89; Ir 3.16 -2.82 -10.89; O 7.24 -0.43 9.19; Ir 4.58 -0.56 -10.89; Ir -6.24 -0.47 -10.89; Ir 7.24 -0.47 -10.89"}, "run_times": ["relaxations with the learned potential PET-MAD, which propose the guest's sites, 3 runs (108 to 152 atoms): 92 to 235 s each on 16 vCPUs (AMD EPYC, Intel Xeon).", "r²SCAN relaxation, 12 runs (108 to 153 atoms): 135 to 2,401 s each on 8 vCPUs (AMD EPYC, Intel Xeon).", "r²SCAN single point, with a search for lower electronic states, in the DFT code, 8 runs (108 to 153 atoms): 302 to 3,271 s each on 16 vCPUs (AMD EPYC, Intel Xeon).", "r²SCAN single point, with a search for lower electronic states, in the DFT code, 4 runs (108 to 153 atoms): 52 to 85 s each on one H100.", "PBEsol stresses of the perfect crystal, for its lattice, in the DFT code (1 atoms): 5 s on 16 vCPUs (AMD EPYC).", "PBEsol single point, with a search for lower electronic states, in the DFT code, 2 runs (108 to 152 atoms): 202 to 595 s each on 16 vCPUs (AMD EPYC).", "PBEsol single point, with a search for lower electronic states, in the DFT code, 2 runs (108 to 152 atoms): 22 to 34 s each on one H200.", "RPBE stresses of the perfect crystal, for its lattice, in the DFT code (1 atoms): 5 s on 16 vCPUs (AMD EPYC).", "RPBE single point, with a search for lower electronic states, in the DFT code, 2 runs (108 to 152 atoms): 171 to 529 s each on 16 vCPUs (AMD EPYC).", "RPBE single point, with a search for lower electronic states, in the DFT code, 4 runs (108 to 153 atoms): 27 to 44 s each on one H100.", "PBEsol single point, with a search for lower electronic states, in the DFT code, 3 runs (152 to 153 atoms): 26 to 44 s each on one H100.", "r²SCAN relaxation (152 atoms): 748 s on 16 vCPUs (Intel Xeon).", "r²SCAN relaxation, 4 runs (152 to 153 atoms): 17 to 19 s each on one H100.", "r²SCAN single point, with a search for lower electronic states, in the DFT code (152 atoms): 72 s on one H200.", "RPBE single point, with a search for lower electronic states, in the DFT code (152 atoms): 35 s on one H200."]}